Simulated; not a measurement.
{"formula": "La2Zn2In3", "space_group": "Cmcm", "property": "relaxed structure and formation energy", "method": {"name": "r²SCAN", "program": "dft", "known_error": "On alloys and other crystals with few anions or none in our tests, it missed measured formation enthalpies by 0.05 eV per atom and volumes by 1.5% on average. Its competing phases and elements may have used any of our builds. Put on one zero, their energies agreed within 0.13 meV per atom in nine of ten, but about one magnetic run in fifty ended in another state."}, "notes": ["A learned potential took the relaxation's first steps, and DFT finished it. No distortion of lower symmetry was looked for, except any that an order of spins or orbitals brings, so the crystal may be unstable against one.", "The hull is built from a list of measured and predicted phases of these elements, in the same method. Most of those were relaxed by a learned potential and then loosely by DFT, which in a few left the potential's cell as it was.", "The states at the Fermi level are averaged over about 0.1 eV.", "A label such as La1 counts that element's sites, in the structure's order.", "The formation energy is relative to double hcp La, hcp Zn and tetragonal In.", "Our list of phases has no other structure of this formula, so none was compared."], "structure": {"cell": {"a": 4.731, "b": 20.42, "c": 7.435}, "sites": [["La", "4c", 0, 0.048, 0.25], ["La", "4c", 0, 0.836, 0.25], ["Zn", "8f", 0, 0.3151, 0.5703], ["In", "4c", 0, 0.2218, 0.25], ["In", "8f", 0, 0.4356, 0.0641]], "relaxed_in": "r²SCAN", "before_relaxation": {"source": "a calculated one from the Alexandria database", "space_group": "Cmcm", "cell": {"a": 4.753, "b": 20.502, "c": 7.46}, "sites": [["La", "4c", 0, 0.0472, 0.25], ["La", "4c", 0, 0.8363, 0.25], ["Zn", "8f", 0, 0.3133, 0.5667], ["In", "4c", 0, 0.2209, 0.25], ["In", "8f", 0, 0.4352, 0.0624]]}}, "values": {"formation_energy_eV_per_atom": -0.541, "energy_above_hull_meV_per_atom": 44, "cohesive_energy_eV_per_atom": 3.11, "band_gap_eV": 0.0, "states_at_fermi_level_per_eV_per_atom": 0.3, "unenhanced_sommerfeld_coefficient_mJ_per_K2_per_mol_of_atoms": 0.7, "density_g_per_cm3": 6.96, "volume_Å3_per_atom": 25.65, "magnetic_order": "none", "dimensions_of_bonding": 3, "is_polar": false, "nearest_neighbours_Å": {"Zn–In": 2.66, "La–In": 3.32}, "neighbours": {"La1": "9 In (4 at 3.34, 1 at 3.55 and 4 at 3.57 Å)", "La2": "8 In (2 at 3.32, 4 at 3.41 and 2 at 3.90 Å) and 6 Zn (2 at 3.36 and 4 at 3.38 Å)", "Zn": "4 In (1 at 2.66, 2 at 2.82 and 1 at 3.05 Å), 1 Zn at 2.67 Å and 3 La (1 at 3.36 and 2 at 3.38 Å)", "In1": "6 Zn (4 at 2.82 and 2 at 3.05 Å) and 5 La (2 at 3.32, 1 at 3.55 and 2 at 3.90 Å)", "In2": "1 Zn at 2.66 Å, 2 In at 2.76 and 2.80 Å and 6 La (2 at 3.34, 2 at 3.41 and 2 at 3.57 Å)"}, "lowest_mixture_of_other_formulas": [{"formula": "LaZnIn", "space_group": "P6_3mc", "share_of_atoms": 0.429, "formation_energy_eV_per_atom": -0.6, "structure_is_from": "our own calculations"}, {"formula": "LaZn2In2", "space_group": "I4/mmm", "share_of_atoms": 0.357, "formation_energy_eV_per_atom": -0.514, "structure_is_by_analogy": true}, {"formula": "LaIn2", "space_group": "Imma", "share_of_atoms": 0.214, "formation_energy_eV_per_atom": -0.67, "structure_is_from": "the Materials Project"}], "energy_above_that_mixture_meV_per_atom": 44}, "notes_on_the_results": {"notes": ["No lower state came from starting with parallel or opposed spins.", "Its electrons could fill whole bands, but these overlap the next by at least 1.10 eV."]}, "run_times": {"relaxation_and_ground_state": ["The learned potential PET-MAD, first guess at the structure, which DFT may not use (14 atoms): 10 s on 4 vCPUs (Intel Xeon).", "r²SCAN single point, 3 runs (14 atoms): from 29 s (135 k-points, light settings) to 36 s (144 k-points, light settings) on 4 vCPUs (Intel Xeon), summing to 99 s.", "r²SCAN single point, 9 runs: from 9 s to 37 s (both of those: 14 atoms, 135 k-points, spin-polarised, light settings) on 16 vCPUs, summing to 3.1 min.", "r²SCAN relaxation (14 atoms, 135 k-points, 5 steps): 35 s on 16 vCPUs (Intel Xeon).", "r²SCAN single point with band energies (14 atoms, 120 k-points, bands at 152 k-points): 23 s on 16 vCPUs (AMD EPYC).", "Together these used 73 vCPU-minutes."]}}